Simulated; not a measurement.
{"formula": "Sn3As2P", "space_group": "I4/mmm", "property": "Mössbauer parameters", "of": {"nucleus": "119Sn"}, "method": {"name": "r²SCAN", "program": "dft", "known_error": "In our tests its isomer shifts missed 27 measured ones by 0.12 mm/s on average, and its splittings were typically a quarter off, and too large for tin(II)."}, "notes": ["The parameters are for atoms at rest. Velocities are for the γ ray of 23.87 keV. The splitting has the sign of eQVzz, for the excited level's tabulated quadrupole moment Q of −132 mb (Stone, IAEA, INDC(NDS)-0833, 2021). A site's number counts its element's sites in the structure's order.", "The isomer shift is against CaSnO₃ or SnO₂, from the density at the nucleus by a straight line that is fitted to the measured shifts of 27 sites. How well it ranks similar crystals hasn't been tested.", "Spin–orbit coupling is left out, which can move the gradients at and beside Sn. In our tests it moved some heavy elements' by next to nothing, and Bi's in Bi₂Se₃ by over half."], "structure": {"cell": {"a": 4.026, "c": 17.053}, "sites": [["Sn", "2a", 0, 0, 0], ["Sn", "4e", 0, 0, 0.3377], ["As", "4e", 0, 0, 0.1665], ["P", "2b", 0, 0, 0.5]], "relaxed_in": "r²SCAN", "starting_structure": "a calculated one from the Alexandria database"}, "values": {"sites": {"Sn1": {"isomer_shift_mm_per_s": 2.52, "quadrupole_splitting_mm_per_s": 0.3, "Vzz_1e21_V_per_m2": -3.66, "asymmetry": 0, "Vzz_axis": "along c (towards a neighbouring As)"}, "Sn2": {"isomer_shift_mm_per_s": 2.5, "quadrupole_splitting_mm_per_s": -0.11, "Vzz_1e21_V_per_m2": 1.33, "asymmetry": 0, "Vzz_axis": "along c (along its bonds to As and P)"}}, "mean_isomer_shift_mm_per_s": 2.51}, "ground_state": {"method": "r²SCAN", "program": "dft", "energy_above_hull_meV_per_atom": 40, "magnetic_order": "none"}, "notes_on_the_results": {"notes": ["At Sn2, a coarser mesh of k-points changes the quadrupole splitting by 0.01 mm/s.", "By Löwdin's projections, Sn1's valence shell holds 1.57 s and 2.06 p electrons, of which the p orbital along the axis of Vzz holds 0.70 electrons, and the two across it 0.68 each on average; Sn2's valence shell holds 1.55 s and 2.10 p electrons, of which the p orbital along the axis of Vzz holds 0.69 electrons, and the two across it 0.70 each on average. These counts move charge from anions to cations, so they compare only between sites with like neighbours, and to about 0.03 electron. In our tests an imbalance of under 0.2 electron followed the gradient poorly. In a few test crystals an s electron was worth about +3.6 mm/s of shift, and a p electron −0.4."]}, "run_times": {"this_property": ["r²SCAN single point with electric field gradients (6 atoms, 3,087 k-points): 10 s on 16 vCPUs (AMD EPYC).", "r²SCAN single point with electric field gradients (6 atoms, 1,600 k-points): 9 s on 4 vCPUs (AMD EPYC).", "r²SCAN single point (6 atoms, 576 k-points): 13 s on 4 vCPUs (AMD EPYC).", "Together these used 4.1 vCPU-minutes."]}}